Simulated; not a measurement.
{"formula": "Cs2ReF6", "space_group": "Fm-3m", "property": "refractive index and optical absorption", "method": {"name": "r²SCAN by independent particles, moved to HSE06's gap, without excitons, local fields, phonons or spin–orbit coupling", "program": "dft", "known_error": "We have no test on magnets, and in our tests on 54 other crystals with direct gaps over 1.2 eV, it missed the refractive index measured below the gap by 3% on average."}, "notes": ["In a magnet one shift for all transitions is crude, and those within an ion's own shell, which colour many such crystals, are missing. If p, d or f levels of Re form a band edge, spin–orbit coupling mixes them, which can brighten a weak or forbidden transition, though not one that parity forbids.", "Spin–orbit coupling, which is left out, may change the gap and this spectrum.", "The onsets share the error of HSE06's gap. In our one test on a magnet of a 4d or 5d metal HSE06's gap was about 2 eV wider than the measured one, and in 44 magnetic insulators of 3d metals it missed by 0.7 eV on average.", "The remaining notes are on the crystal's structure and ground state.", "With spin–orbit coupling a gap in r²SCAN is usually too narrow, so it needn't be nearer the real one than the gap without.", "The magnetic orders were compared without spin–orbit coupling, which is strong on Re, and can change which is lowest.", "r²SCAN can choose the wrong magnetic order, or give one to a crystal that really has none."], "caution": "The crystal's structure or ground state is in some doubt; see the notes after the results.", "values": {"refractive_index_at_long_wavelengths": 1.51, "electronic_permittivity": 2.28, "refractive_index_at_589_nm": 1.52, "abbe_number": 75, "onset_of_direct_absorption_at_1_per_μm_eV": 4.22, "onset_above_band_gap_eV": 0.07, "onset_of_direct_absorption_at_10_per_μm_eV": 8.32, "direct_absorption_at_589_nm_per_μm": 0, "efficiency_of_an_ideal_solar_cell_0.5_μm_thick_by_direct_absorption_percent": 0.0}, "structure": {"cell": {"a": 9.093}, "sites": [["Cs", "8c", 0.25, 0.25, 0.25], ["Re", "4a", 0, 0, 0], ["F", "24e", 0.2157, 0, 0]], "relaxed_in": "r²SCAN", "starting_structure": "a calculated one from the Alexandria database"}, "ground_state": {"method": "r²SCAN", "program": "dft", "energy_above_hull_meV_per_atom": 14, "magnetic_order": "antiferromagnetic", "kind_of_order_is_decided_in_this_method": false}, "notes_on_the_results": {"notes": ["Every transition is moved up by 1.47 eV, which makes the least direct gap 4.17 eV, as in HSE06. The band gap in HSE06 is 4.15 eV, and without phonons nothing is absorbed between the two.", "The transition across r²SCAN's least direct gap is forbidden or nearly so: its Kane energy 2|p|²/m is under 0.01 eV. No transition at that point up to 3.0 eV higher has a mean Kane energy of 1 eV.", "The polarisations' onsets lie close together: their spread, from where one reaches 1 per μm to where all do, is 0.01 eV.", "Up to 11 eV, the mean ε₂, smoothed by 0.1 eV, has peaks of 4.3 at 8.6 eV, 0.24 at 9.4 eV and 2.5 at 10.8 eV.", "The remaining notes are on the crystal's structure and ground state.", "The crystal lies 14 meV per atom above another structure of this formula, one from the Materials Project in space group P-3m1.", "The magnetic order is undecided, since the lowest states are too close to rank with confidence.", "Without a U, the gap in r²SCAN of a compound with moments on an open d shell can be several times too narrow."]}, "run_times": {"this_property": ["HSE06 single point with band energies (18 atoms, 32 k-points, bands at 1 k-point, spin-polarised): 17 s on 16 vCPUs (AMD EPYC).", "r²SCAN single point with independent-particle optics (18 atoms, 108 k-points, 157 bands, k·p interpolation between the k-points, spin-polarised): 84 s on 16 vCPUs (Intel Xeon).", "r²SCAN single point with independent-particle optics (18 atoms, 108 k-points, 1 k-point for the optics, 44 empty bands, spin-polarised): 16 s on 16 vCPUs (Intel Xeon).", "Together these used 31 vCPU-minutes."]}}